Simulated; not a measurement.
{"formula": "Cu2MgSnSe4", "space_group": "I-4", "property": "self-trapping of a carrier as a small polaron", "of": {"carrier": "hole"}, "method": {"name": "r²SCAN supercell at one k-point, searched from several distortions in PBEsol, with the carrier's self-interaction avoided by taking its energy from an orbital of the distorted, neutral cell and its forces from a run with a twentieth of it", "program": "VASP 6.6.1, with our DFT code for the permittivities", "known_error": "In 34 cases in oxides and halides, of which only three were free holes, it agreed with measurement on whether a carrier traps itself."}, "notes": ["A starting distortion around a single atom was calculated for Cu and Se, and for no other element.", "Only a few of the crystal's bonds and sites were distorted, so a trap elsewhere isn't ruled out.", "The values leave out spin–orbit coupling.", "The remaining notes are on the crystal's structure and ground state.", "r²SCAN puts Cu's and Ag's filled d levels too high, so such a compound's gap is typically 0.6 to 1.1 eV too narrow, and can close."], "structure": {"cell": {"a": 5.754, "c": 11.597}, "sites": [["Cu", "2a", 0, 0, 0], ["Cu", "2c", 0, 0.5, 0.25], ["Mg", "2b", 0, 0, 0.5], ["Sn", "2d", 0, 0.5, 0.75], ["Se", "8g", 0.2267, 0.25, 0.1239]], "relaxed_in": "r²SCAN", "starting_structure": "a calculated one from the Open Quantum Materials Database"}, "values": {"trapping_energy_eV": 0.0}, "ground_state": {"method": "r²SCAN", "program": "our DFT code", "energy_above_hull_meV_per_atom": 21, "magnetic_order": "none"}, "notes_on_the_results": {"notes": ["The supercell has 48 atoms, and its images lie 10.8 Å apart. In that cell, at one mean-value k-point, away from Γ, VASP relaxed six starting distortions with PBEsol, in which none bound the hole, and then the likeliest of them with r²SCAN. In r²SCAN, at that k-point, the undistorted cell's highest filled orbital is 65% on Cu and 33% on Se, counting only what lies within spheres about the atoms.", "No self-trapped hole was found. From the likeliest starting structure it spread too far to count as localised in both functionals, even when the forces that it exerts on the atoms were artificially increased. So the trapping energy is given as 0. A large polaron, wider than the cell, isn't ruled out."]}, "run_times": {"this_property": ["Our DFT code, r²SCAN single point (8 atoms, 4×4×4 k-mesh): 11 s on 4 vCPUs (AMD EPYC).", "Our DFT code, r²SCAN DFPT permittivity and Born charges with their ground state (8 atoms, 4×4×4 k-mesh): 3.1 min on 16 vCPUs (AMD EPYC).", "Our DFT code, r²SCAN DFPT Γ-point phonons with their ground state (8 atoms, 4×4×4 k-mesh): 12 min on 16 vCPUs (AMD EPYC)."]}}